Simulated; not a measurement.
{"formula": "KPb2LaBr8", "space_group": "P2/m", "property": "refractive index and optical absorption", "method": {"name": "r²SCAN+rVV10 by independent particles, moved to HSE06's gap, without excitons, local fields, phonons or spin–orbit coupling", "program": "dft", "known_error": "In our tests on 54 crystals with direct gaps over 1.2 eV, it missed the refractive index measured below the gap by 3% on average, while Abbe numbers were about a quarter too high, and absorption near the edge was often only half the measured."}, "notes": ["If p, d or f levels of Pb form a band edge, spin–orbit coupling mixes them, which can brighten a weak or forbidden transition, though not one that parity forbids, and can shrink the spread between polarisations. r²SCAN+rVV10 misplaces the f levels of La, so the transitions from or to them are unreliable.", "The onsets share the error of HSE06's gap. In our tests on ten halides of Tl or Pb, HSE06 without spin–orbit coupling missed the measured gap by 0.3 eV on average, either way.", "If this is a halide perovskite, its gap with the coupling is far too narrow: in our tests by 0.5 eV with germanium, and in static cubic cells by 1.1 to 2.1 with tin and 1.5 with lead.", "Coordinates of k are in the reciprocal axes of the conventional cell.", "The remaining notes are on the crystal's structure and ground state.", "Without spin–orbit coupling, the gap in r²SCAN+rVV10 of a halide of Tl or Pb is typically about 10% too narrow.", "With spin–orbit coupling a gap in r²SCAN+rVV10 is usually too narrow, so it needn't be nearer the real one than the gap without."], "caution": "Some of these results are doubtful; see the notes after them.", "values": {"refractive_index_at_long_wavelengths": 1.97, "electronic_permittivity": 3.86, "refractive_index_at_589_nm": 2.04, "refractive_index_at_589_nm_by_polarisation": {"at 37° from c": 2.0, "at 37° from a": 2.05, "along b": 2.07}, "birefringence_at_long_wavelengths": 0.055, "birefringence_at_589_nm": 0.061, "abbe_number": 18, "onset_of_direct_absorption_at_1_per_μm_eV": 4.23, "onset_above_band_gap_eV": 0.34, "onset_of_direct_absorption_at_10_per_μm_eV": 4.41, "direct_absorption_at_589_nm_per_μm": 0, "efficiency_of_an_ideal_solar_cell_0.5_μm_thick_by_direct_absorption_percent": 0.0}, "structure": {"cell": {"a": 6.838, "b": 9.137, "c": 7.143, "beta": 90.54}, "sites": [["K", "1a", 0, 0, 0], ["Pb", "2l", 0.5, 0.2439, 0.5], ["La", "1b", 0, 0.5, 0], ["Br", "2m", 0.2556, 0, 0.63], ["Br", "2n", 0.2381, 0.5, 0.6545], ["Br", "4o", 0.2573, 0.269, 0.1458]], "relaxed_in": "r²SCAN+rVV10", "starting_structure": "a calculated one from the Alexandria database"}, "ground_state": {"method": "r²SCAN+rVV10", "program": "dft", "energy_above_hull_meV_per_atom": 80, "magnetic_order": "none"}, "notes_on_the_results": {"notes": ["Every transition is moved up by 0.49 eV, which makes the least direct gap 3.89 eV, as in HSE06. That is also its band gap.", "The transition across r²SCAN+rVV10's least direct gap, at the zone-boundary point k = (0.5, 0, 0), is forbidden or nearly so: its Kane energy 2|p|²/m is under 0.01 eV. The first transition at that point whose mean Kane energy is 1 eV or more lies 0.75 eV higher.", "Direct absorption that is under 1 per μm, but can still matter in a thick piece, begins at the least direct gap of 3.89 eV.", "Some polarisation reaches 1 per μm at 4.21 eV, and at 4.41 eV all of them do, a spread of 0.20 eV. The first polarisation lies at 44° from a and the last along b, 90° apart.", "Up to 11 eV, the mean ε₂, smoothed by 0.1 eV, has a peak of 7.4 at 6.0 eV.", "Spin–orbit coupling, which is left out, narrows the least direct gap by 0.61 eV, and may move the onsets by as much."]}, "run_times": {"this_property": ["HSE06 single point with band energies (12 atoms, 12 k-points, bands at 7 k-points): 34 s on 16 vCPUs (Intel Xeon).", "r²SCAN+rVV10 single point with independent-particle optics (12 atoms, 36 k-points, 18-point k-mesh for the optics, 140 bands, k·p interpolation between the k-points): 2.0 min on 4 vCPUs (Intel Xeon).", "r²SCAN+rVV10 single point with independent-particle optics (12 atoms, 36 k-points, 1 k-point for the optics, 42 empty bands): 49 s on 4 vCPUs (Intel Xeon).", "Together these used 20 vCPU-minutes."]}}